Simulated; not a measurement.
{"material": "amorphous Si₈₃Ca₁₇ oxynitride with 5% N", "family": "silicate glasses and oxynitrides", "design": {"base": "Si", "second": "Ca", "second_percent": 17, "third": null, "third_percent": 0, "fourth": null, "fourth_percent": 0, "nitrogen": 5}, "nominal_atomic_percent": {"Ca": 6.1, "N": 3.2, "O": 60.89, "Si": 29.8}, "method": "One cell of this glass, which learned potentials quenched from the melt and DFT then relaxed. One cell's values scatter about the glass's. Springs kept the hot anions from pairing. So fast a quench leaves more disorder than a real glass has, and the composition may really crystallise or unmix. VASP then calculated the cells in r²SCAN+rVV10 at one k-point, without spin. A cell counts as relaxed if no force is over 0.15 eV/Å. A learned potential proposes how the ions follow a strain or a field, and directions in which it slides are pinned. That can leave one cell's modulus a fifth too high. The moduli are Voigt's averages, an upper bound. Neighbours are counted within 1.32 times the cation's usual distance to its three nearest anions, and their means are over the cations. The mean bond length averages each kind of bond's median. The formation energy is from the elements' crystals and molecules, whose runs had their own cutoff and k-meshes, with no correction. The electrons' responses are plain r²SCAN's. The spectrum is of independent electrons on a finer mesh, with the empty bands raised by HSE06's shift. Tauc's line is fitted where α is 30,000 to 200,000 per cm, and no gap is given where it ends well below the cells' lowest transitions. The index is at 633 nm, from ε∞ in a finite field, with that spectrum's dispersion.", "check_against_measurements": {"summary": "Against measurements on dense films and bulk glasses of oxides and oxynitrides, this method's mean error, and its root-mean-square error in a change, were: density 1% low and 5% (45 cases); Young's modulus 18% low and 21% (29 cases); index 1% high and 3% (34 cases); dielectric constant κ 3% low and 37% (76 cases); Tauc gap 13% low and 23% (31 cases, and 1 with no value). Over amorphous materials of all sorts, they were 1% high and 2% for 50 bond lengths, and 1% high and 13% for 53 coordination numbers. No formation energy or thermal conductivity was compared.", "properties": {"density": {"bar": "met", "least_change_taken_as_resolved": "12%"}, "Young's modulus": {"bar": "missed, with an error in a change of 21% (23% among films), against a bar of 11% and 64% for predicting no change", "least_change_taken_as_resolved": "26%"}, "refractive index": {"bar": "missed, with an error in a change of 4.1% among films, against a bar of 3.5% and 19% for predicting no change", "least_change_taken_as_resolved": "7%"}, "dielectric constant κ": {"bar": "missed, with an error in a change of 37% (45% among films), against a bar of 15% and 90% for predicting no change", "least_change_taken_as_resolved": "45%"}, "Tauc gap": {"bar": "missed, with an error in a change of 23%, against a bar of 9% and 39% for predicting no change", "least_change_taken_as_resolved": "26%"}, "mean bond length": {"bar": "missed, with an error in a change of 2.7% among films, against a bar of 2% and 22% for predicting no change", "least_change_taken_as_resolved": "4%"}, "mean coordination number": {"bar": "missed, with an error in a change of 13% (15% among films), against a bar of 10% and 69% for predicting no change", "least_change_taken_as_resolved": "17%"}}}, "atoms_in_the_cell": {"Ca": 6, "N": 4, "O": 60, "Si": 30}, "density_g_per_cm3": 2.431, "youngs_modulus_gpa": 76.97, "mean_coordination": 4.389, "mean_bond_length_angstrom": 1.819, "formation_energy_ev_per_atom": -2.927, "static_dielectric_constant": 5.423, "refractive_index": 1.542, "tauc_gap_ev": 6.73, "bulk_modulus_gpa": 49.845, "shear_modulus_gpa": 30.971, "electronic_dielectric_constant": 2.347, "hse06_gap_between_levels_at_gamma_ev": 5.531, "failures": [], "structure_from_the_learned_potential": {"cubic_cell_side_angstrom": 11.314, "positions_angstrom": {"Ca": [[7.244, 0.619, 10.647], [9.355, 0.564, 7.998], [0.786, 4.073, 11.231], [6.526, 1.311, 6.585], [2.722, 0.789, 6.648], [9.034, 6.056, 10.63]], "N": [[7.882, 2.495, 1.369], [4.507, 0.266, 8.308], [1.064, 8.603, 11.035], [4.804, 10.694, 2.987]], "O": [[1.154, 9.959, 6.057], [9.779, 4.358, 0.437], [8.068, 7.799, 8.04], [10.61, 2.028, 0.969], [2.248, 6.63, 1.293], [4.442, 1.162, 5.175], [9.688, 3.679, 2.963], [6.465, 7.676, 10.118], [0.091, 2.21, 9.788], [3.517, 8.417, 2.673], [2.301, 10.642, 3.929], [10.044, 6.714, 6.629], [8.124, 4.437, 5.05], [7.096, 9.23, 3.528], [3.869, 1.752, 2.506], [11.12, 7.347, 2.014], [5.761, 6.415, 7.879], [0.24, 11.3, 8.139], [5.558, 4.901, 5.77], [5.673, 8.971, 7.945], [2.563, 3.128, 0.642], [3.561, 5.034, 7.588], [6.935, 2.93, 10.266], [1.208, 5.723, 6.746], [9.742, 2.426, 5.275], [7.15, 11.132, 8.437], [1.108, 8.755, 8.366], [7.481, 6.947, 2.231], [7.055, 6.863, 4.795], [6.304, 4.842, 3.262], [7.113, 11.243, 1.7], [6.377, 1.566, 3.568], [5.842, 3.772, 8.074], [2.711, 10.625, 10.096], [10.12, 9.291, 7.243], [4.074, 8.086, 0.012], [1.418, 4.126, 8.921], [0.082, 9.394, 3.536], [10.418, 7.438, 9.127], [8.954, 0.91, 3.271], [6.983, 5.044, 0.658], [1.936, 6.591, 9.112], [4.866, 6.332, 1.733], [9.377, 0.598, 10.346], [2.453, 10.334, 1.353], [0.429, 7.1, 4.64], [9.324, 7.829, 3.867], [10.749, 4.782, 5.041], [8.102, 4.962, 9.03], [8.566, 0.232, 5.827], [0.47, 11.275, 11.297], [1.137, 2.304, 7.043], [6.139, 8.961, 1.171], [5.251, 3.221, 0.988], [2.586, 1.79, 9.128], [5.631, 10.124, 10.277], [11.114, 0.357, 4.649], [0.208, 6.32, 10.947], [8.011, 2.419, 7.916], [4.266, 1.2, 11.09]], "Si": [[9.568, 0.89, 4.794], [5.15, 5.03, 7.348], [5.542, 8.692, 11.016], [6.517, 7.683, 8.45], [1.224, 2.495, 8.593], [11.281, 6.069, 5.809], [0.348, 9.875, 7.51], [10.768, 1.134, 10.891], [9.563, 3.835, 4.566], [0.754, 7.662, 9.562], [6.739, 3.432, 0.475], [1.664, 10.204, 11.243], [0.837, 7.276, 0.767], [2.054, 5.369, 8.074], [3.674, 7.368, 1.436], [4.795, 1.03, 3.628], [7.362, 3.597, 8.762], [3.572, 0.64, 9.684], [3.238, 10.035, 2.723], [6.241, 10.015, 2.389], [7.748, 7.755, 3.628], [9.515, 3.159, 1.431], [9.646, 7.816, 7.73], [5.702, 10.463, 8.616], [10.894, 7.88, 3.519], [7.587, 1.278, 2.53], [0.799, 10.42, 4.537], [6.765, 5.249, 4.767], [3.865, 2.333, 0.955], [6.358, 5.797, 1.965]]}}, "structure_relaxed_by_dft": {"cubic_cell_side_angstrom": 11.277, "positions_angstrom": {"Ca": [[7.2, 0.605, 10.59], [9.353, 0.546, 7.942], [0.766, 4.072, 11.241], [6.488, 1.301, 6.561], [2.64, 0.872, 6.628], [8.995, 6.06, 10.58]], "N": [[7.85, 2.518, 1.377], [4.467, 0.252, 8.258], [1.053, 8.584, 11.047], [4.795, 10.665, 3.005]], "O": [[1.057, 9.67, 5.951], [9.735, 4.393, 0.469], [8.029, 7.766, 8.046], [10.567, 2.054, 0.971], [2.225, 6.572, 1.325], [4.405, 1.196, 5.172], [9.67, 3.683, 2.991], [6.408, 7.628, 10.099], [0.081, 2.223, 9.753], [3.479, 8.388, 2.688], [2.303, 10.612, 3.952], [10.029, 6.805, 6.58], [8.078, 4.34, 5.079], [7.091, 9.211, 3.525], [3.864, 1.752, 2.489], [11.016, 7.195, 1.973], [5.75, 6.362, 7.843], [0.372, 0.065, 7.871], [5.515, 4.87, 5.721], [5.631, 8.921, 7.907], [2.53, 3.083, 0.62], [3.549, 4.986, 7.573], [6.931, 2.914, 10.216], [1.197, 5.751, 6.773], [9.783, 2.362, 5.258], [7.117, 11.086, 8.399], [1.086, 8.785, 8.395], [7.481, 6.938, 2.22], [7.066, 6.812, 4.785], [6.335, 4.807, 3.228], [7.082, 11.215, 1.68], [6.363, 1.562, 3.573], [5.843, 3.723, 8.013], [2.687, 10.595, 10.07], [10.037, 9.35, 7.335], [4.019, 8.057, 0.03], [1.431, 4.175, 8.978], [0.172, 9.292, 3.373], [10.388, 7.421, 9.111], [8.935, 0.901, 3.241], [6.95, 5.051, 0.618], [2.006, 6.644, 9.088], [4.857, 6.319, 1.758], [9.345, 0.602, 10.293], [2.458, 10.344, 1.372], [0.453, 7.016, 4.575], [9.319, 7.837, 3.871], [10.689, 4.753, 5.124], [8.098, 4.942, 8.98], [8.5, 0.215, 5.796], [0.46, 11.254, 11.259], [1.148, 2.472, 7.02], [6.093, 8.928, 1.179], [5.221, 3.224, 0.952], [2.566, 1.797, 9.08], [5.592, 10.081, 10.235], [11.051, 0.238, 4.631], [0.249, 6.297, 10.86], [8.023, 2.387, 7.875], [4.264, 1.189, 11.037]], "Si": [[9.532, 0.84, 4.77], [5.132, 4.985, 7.305], [5.49, 8.656, 10.988], [6.473, 7.638, 8.431], [1.223, 2.565, 8.582], [11.25, 6.071, 5.807], [0.359, 9.834, 7.439], [10.724, 1.154, 10.864], [9.543, 3.789, 4.602], [0.763, 7.647, 9.56], [6.713, 3.435, 0.454], [1.659, 10.181, 11.236], [0.826, 7.226, 0.771], [2.067, 5.39, 8.083], [3.645, 7.332, 1.459], [4.774, 1.043, 3.63], [7.366, 3.57, 8.71], [3.548, 0.636, 9.634], [3.235, 10.009, 2.74], [6.221, 9.986, 2.39], [7.743, 7.732, 3.628], [9.473, 3.185, 1.457], [9.602, 7.834, 7.735], [5.663, 10.416, 8.569], [10.872, 7.798, 3.462], [7.561, 1.283, 2.517], [0.791, 10.286, 4.477], [6.754, 5.2, 4.749], [3.851, 2.315, 0.936], [6.357, 5.789, 1.949]]}}, "run_times": ["melt and quench on the learned potential PET-MAD-S 1.6 (with VASP's single points, to correct its pressure), 6 runs (98 to 103 atoms): 3,470 to 3,994 s each on 4 vCPUs (Intel Xeon).", "r²SCAN+rVV10 relaxation in VASP, 6 runs (98 to 103 atoms): 369 to 1,086 s each on 16 vCPUs (AMD EPYC, Intel Xeon).", "r²SCAN response to a field in VASP, 4 runs (98 to 103 atoms): 937 to 1,931 s each on 16 vCPUs (AMD EPYC, Intel Xeon).", "r²SCAN+rVV10 force constants in VASP, 4 runs (98 to 103 atoms): 403 to 734 s each on 16 vCPUs (AMD EPYC, Intel Xeon).", "r²SCAN+rVV10 elastic constants in VASP, 6 runs (98 to 103 atoms): 908 to 1,340 s each on 16 vCPUs (AMD EPYC, Intel Xeon).", "HSE06 levels in VASP, 4 runs (98 to 103 atoms): 161 to 238 s each on 16 vCPUs (AMD EPYC, Intel Xeon).", "r²SCAN optical spectrum in VASP, 4 runs (98 to 103 atoms): 425 to 899 s each on 16 vCPUs (AMD EPYC, Intel Xeon).", "r²SCAN response to a field in VASP (again, by damped steps, as the Born charges had missed their sum rule), 2 runs (98 to 100 atoms): 1,689 to 3,032 s each on 16 vCPUs (AMD EPYC)."]}